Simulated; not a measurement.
{"formula": "La4IrSn", "space_group": "P2_1/m", "property": "Mössbauer parameters", "of": {"nucleus": "119Sn"}, "method": {"name": "r²SCAN", "program": "dft", "known_error": "These runs use the DFT code's usual PAW data, as the ground state did."}, "notes": ["The parameters are for atoms at rest. Velocities are for the γ ray of 23.87 keV. The splitting has the sign of eQVzz, for the excited level's tabulated quadrupole moment Q of −132 mb (Stone, IAEA, INDC(NDS)-0833, 2021).", "The hyperfine field rests on the calculated magnetic order, leaves out its orbital and dipolar parts, and isn't given as a value. At Sb in Pd₂MnSb it was 15% too large (Phys. Rev. C 13, OSTI 7362589).", "The isomer shift is against CaSnO₃ or SnO₂, from the density at the nucleus by a straight line that is fitted to the measured shifts of 27 sites. How well it ranks similar crystals hasn't been tested.", "Spin–orbit coupling is left out, which can move the gradients at and beside Ir and Sn. In our tests it moved some heavy elements' by next to nothing, and Bi's in Bi₂Se₃ by over half.", "The gradients are those of the magnetic state, whose order, uneven filling of the orbitals or slight distortion can give a site a gradient or an asymmetry that the structure's symmetry forbids."], "caution": "The crystal's structure or ground state is in some doubt; see the notes after the results.", "structure": {"cell": {"a": 6.484, "b": 7.209, "c": 8.413, "beta": 95.16}, "sites": [["La", "2e", 0.102, 0.25, 0.0671], ["La", "2e", 0.8426, 0.25, 0.6267], ["La", "4f", 0.3978, 0.5052, 0.7801], ["Ir", "2e", 0.6811, 0.25, 0.9392], ["Sn", "2e", 0.2868, 0.25, 0.4446]], "relaxed_in": "r²SCAN", "starting_structure": "a calculated one from the Alexandria database"}, "values": {"sites": {"Sn": {"isomer_shift_mm_per_s": 1.93, "quadrupole_splitting_mm_per_s": 0.68, "Vzz_1e21_V_per_m2": -7.54, "asymmetry": 0.72, "Vzz_axis": "at 33° to its shortest bond (to La)", "contact_hyperfine_field_T": null}}}, "ground_state": {"method": "r²SCAN", "program": "dft", "energy_above_hull_meV_per_atom": 66, "magnetic_order": "antiferromagnetic"}, "notes_on_the_results": {"notes": ["At Sn the calculation gives a contact hyperfine field of size 0.3 T.", "By Löwdin's projections in the DFT code, Sn's valence shell holds 1.42 s and 3.16 p electrons, of which the p orbital along the axis of Vzz holds 1.04 electrons, and the two across it 1.06 each on average. These counts move charge from anions to cations, so they compare only between sites with like neighbours, and to about 0.03 electron. In our tests an imbalance of under 0.2 electron followed the gradient poorly. In a few test crystals an s electron was worth about +3.6 mm/s of shift, and a p electron −0.4.", "The remaining notes are on the crystal's structure and ground state.", "DFT often gives a metal weak moments that the real one lacks, so this one's may not be real."]}, "run_times": {"this_property": ["r²SCAN single point with electric field gradients (12 atoms, 480 k-points, spin-polarised): 5.7 min on 16 vCPUs (Intel Xeon).", "r²SCAN single point with electric field gradients on a coarser k-mesh as a check (12 atoms, 252 k-points, spin-polarised): 4.2 min on 16 vCPUs (Intel Xeon).", "r²SCAN single point, 2 runs (12 atoms, 252 k-points, spin-polarised): 3.0 to 12 min each on 16 vCPUs.", "Together these used 6.8 vCPU-hours."]}}